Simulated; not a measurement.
{"formula": "NaCu2O2", "space_group": "Pnma", "property": "altermagnetism and spin splitting", "method": {"name": "r²SCAN+U (U = 3 eV on Cu)", "program": "dft", "known_error": "Its classing of a given order agreed with a second analysis for all 137 antiferromagnets in our tests, so it is as sure as the calculated order and structure."}, "notes": ["The remaining notes are on the crystal's structure and ground state.", "In our tests on ten oxides and oxychlorides of divalent Cu, the gap in r²SCAN with a U missed measured ones by 0.4 eV on average, and was from 1.0 too narrow to 0.4 too wide.", "r²SCAN+U can choose the wrong magnetic order, or give one to a crystal that really has none."], "values": {"is_altermagnet": false, "largest_spin_moment_within_a_sphere_μB": 0.64, "best_other_order_less_best_altermagnet_meV_per_magnetic_atom": -1.1}, "measured": ["Measured: ordered moment 0.64 μB (isostructural to LiCu2O2, for Cu, quoted from earlier work)."], "structure": {"cell": {"a": 6.139, "b": 2.924, "c": 13.163}, "sites": [["Na", "4c", 0.1496, 0.25, 0.0771], ["Cu", "4c", 0.1097, 0.25, 0.7574], ["Cu", "4c", 0.1367, 0.25, 0.3899], ["O", "4c", 0.0764, 0.25, 0.6179], ["O", "4c", 0.1451, 0.25, 0.8981]], "relaxed_in": "r²SCAN+U (U = 3 eV on Cu)", "starting_structure": "a calculated one from the Materials Project"}, "ground_state": {"method": "r²SCAN+U", "program": "dft", "energy_above_hull_meV_per_atom": 0, "magnetic_order": "antiferromagnetic"}, "notes_on_the_results": {"notes": ["In the calculated order, spins are parallel out to 2.92 Å, and opposed in all of the Cu2–Cu2 pairs at 3.65 Å and in half at 4.79 Å. An element's sites are numbered as they come in the structure. The real crystal's pattern can be another.", "It isn't an altermagnet, since a translation takes one spin's atoms to the other's, which makes the two spins' bands the same at every k-point. Of the orders that were searched, the best altermagnet lies 1.1 meV per magnetic atom higher. That compares the best order of each sort on the structure and k-points of the search's rougher runs, and so leaves out what each gains by relaxing."]}}